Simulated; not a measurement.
{"formula": "Mg5GaSn4", "space_group": "P4/mmm", "property": "relaxed structure and formation energy", "method": {"name": "r²SCAN", "program": "dft", "known_error": "On alloys and other crystals with few anions or none in our tests, it missed measured formation enthalpies by 0.05 eV per atom and volumes by 1.5% on average. Its competing phases and elements may have used any of our builds. Put on one zero, their energies agreed within 0.13 meV per atom in nine of ten, but about one magnetic run in fifty ended in another state."}, "notes": ["A learned potential took the relaxation's first steps, and DFT finished it. No distortion of lower symmetry was looked for, except any that an order of spins or orbitals brings, so the crystal may be unstable against one.", "The values with spin–orbit coupling rest on a further run, with no atom moved. All the others leave it out.", "The hull is built from a list of measured and predicted phases of these elements, in the same method. Most of those were relaxed by a learned potential and then loosely by DFT, which in a few left the potential's cell as it was.", "The states at the Fermi level are averaged over about 0.1 eV.", "A label such as Mg1 counts that element's sites, in the structure's order.", "The formation energy is relative to hcp Mg, α-Ga and grey Sn.", "Our list of phases has no other structure of this formula, so none was compared.", "r²SCAN puts grey tin, the reference for Sn, about 0.1 eV per atom too far below white tin, the metal (against the real difference in Mehl et al., arXiv:2010.07168). So a metal's formation energy can be about 0.1 eV too high for each Sn atom, as our fit to measured intermetallics also finds, with a wide scatter. That changes its energy above the hull only where elemental Sn is a competing phase."], "caution": "Some of these results are doubtful; see the notes after them.", "values": {"formation_energy_eV_per_atom": -0.084, "energy_above_hull_meV_per_atom": 115, "cohesive_energy_eV_per_atom": 2.53, "band_gap_eV": 0.0, "states_at_fermi_level_per_eV_per_atom": 0.39, "unenhanced_sommerfeld_coefficient_mJ_per_K2_per_mol_of_atoms": 0.93, "density_g_per_cm3": 4.92, "volume_Å3_per_atom": 22.48, "magnetic_order": "none", "formation_energy_with_spin_orbit_eV_per_atom": -0.083, "band_gap_with_spin_orbit_eV": 0.0, "states_at_fermi_level_with_spin_orbit_per_eV_per_atom": 0.4, "dimensions_of_bonding": 3, "is_polar": false, "nearest_neighbours_Å": {"Mg–Ga": 2.92, "Mg–Sn": 3.17}, "neighbours": {"Mg1": "8 Sn at 3.17 Å and 4 Mg at 3.27 Å", "Mg2": "8 Sn at 3.17 Å and 4 Mg at 3.27 Å", "Mg3": "4 Ga at 2.92 Å, 4 Sn at 3.20 Å and 4 Mg at 3.27 Å", "Ga": "8 Mg at 2.92 Å and 4 Ga at 3.27 Å [distorted cuboctahedron]", "Sn1": "8 Mg at 3.17 Å and 4 Sn at 3.27 Å [cuboctahedron]", "Sn2": "8 Mg (4 at 3.17 and 4 at 3.20 Å) and 4 Sn at 3.27 Å [cuboctahedron]"}, "shortest_distances_of_other_pairs_Å": {"Ga–Sn": 4.0}, "lowest_mixture_of_other_formulas": [{"formula": "Mg2Sn", "space_group": "Fm-3m", "share_of_atoms": 0.69, "formation_energy_eV_per_atom": -0.26, "structure_is_from": "the Materials Project"}, {"formula": "Sn", "share_of_atoms": 0.17}, {"formula": "Mg2Ga5", "space_group": "I4/mmm", "share_of_atoms": 0.14, "formation_energy_eV_per_atom": -0.137, "structure_is_from": "the Materials Project"}], "energy_above_that_mixture_meV_per_atom": 115}, "structure": {"cell": {"a": 3.272, "c": 21}, "sites": [["Mg", "1a", 0, 0, 0], ["Mg", "2g", 0, 0, 0.2062], ["Mg", "2g", 0, 0, 0.4149], ["Ga", "1d", 0.5, 0.5, 0.5], ["Sn", "2h", 0.5, 0.5, 0.103], ["Sn", "2h", 0.5, 0.5, 0.3096]], "relaxed_in": "r²SCAN", "before_relaxation": {"source": "a calculated one from the Alexandria database", "space_group": "P4/mmm", "cell": {"a": 3.687, "c": 17.17}, "sites": [["Mg", "1a", 0, 0, 0], ["Mg", "2g", 0, 0, 0.2069], ["Mg", "2g", 0, 0, 0.4113], ["Ga", "1d", 0.5, 0.5, 0.5], ["Sn", "2h", 0.5, 0.5, 0.103], ["Sn", "2h", 0.5, 0.5, 0.3085]]}}, "notes_on_the_results": {"notes": ["The crystal's relaxation moved far from the starting structure.", "No lower state came from starting with parallel or opposed spins."]}, "run_times": {"relaxation_and_ground_state": ["The learned potential PET-MAD, first guess at the structure, which DFT may not use (10 atoms): 9 s on 4 vCPUs (AMD EPYC).", "r²SCAN single point, 9 runs: from 8 s (10 atoms, 162 k-points, light settings) to 21 s (20 atoms, 72 k-points, spin-polarised, light settings) on 4 vCPUs, summing to 1.9 min.", "r²SCAN single point, 3 runs (20 atoms, spin-polarised, light settings): from 8 s (81 k-points) to 13 s (72 k-points) on 16 vCPUs (AMD EPYC), summing to 33 s.", "r²SCAN relaxation, 2 runs (10 atoms): 7 s (196 k-points, 5 steps) and 21 s (392 k-points, 11 steps) on 16 vCPUs (AMD EPYC).", "r²SCAN single point with band energies (10 atoms, 196 k-points, bands at 120 k-points): 10 s on 16 vCPUs (AMD EPYC).", "r²SCAN single point with density of states (10 atoms, 98 k-points, 784-point k-mesh for the density of states): 15 s on 4 vCPUs (AMD EPYC).", "r²SCAN+SOC single point with density of states (10 atoms, 98 k-points, 784-point k-mesh for the density of states): 17 s on 16 vCPUs (AMD EPYC).", "Together these used 33 vCPU-minutes."]}}